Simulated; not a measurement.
{"formula": "IrAsCl2", "space_group": "P3m1", "property": "spin–orbit splittings at the band edges", "method": {"name": "r²SCAN with spin–orbit coupling", "program": "dft", "known_error": "In our tests on 11 semiconductors with no atom heavier than tellurium, r²SCAN's split-off energies were typically 5% under the measured ones (in Carrier and Wei, arXiv:cond-mat/0403409), while its gaps are usually too narrow, and its spin splittings have had only one test against measurement (Sakano et al., arXiv:1205.3005)."}, "notes": ["The bands, and so the gap, were made self-consistent with spin–orbit coupling, with no atom moved.", "Coordinates of k are in the reciprocal axes of the conventional cell.", "The remaining notes are on the crystal's structure and ground state.", "In our tests on compounds of Rh, Ir, Pd, Pt or Au with oxygen or a halogen, the gap in r²SCAN+rVV10 was typically 30 to 50% narrower than HSE06's, which may itself be too wide.", "With spin–orbit coupling a gap in r²SCAN+rVV10 is usually too narrow, so it needn't be nearer the real one than the gap without."], "structure": {"cell": {"a": 3.642, "c": 7.587}, "sites": [["Ir", "1a", 0, 0, 0], ["As", "1b", "1/3", "2/3", 0.1402], ["Cl", "1b", "1/3", "2/3", 0.4243], ["Cl", "1c", "2/3", "1/3", 0.8017]], "relaxed_in": "r²SCAN+rVV10", "starting_structure": "a calculated one from the Alexandria database"}, "values": {"r²SCAN_gap_without_the_coupling_eV": 2.12, "r²SCAN_gap_with_the_coupling_eV": 1.89, "valence_top_at": "near k = (0.28, 0, 0.13)", "conduction_bottom_at": "H", "valence_spin_splitting_meV": 75, "conduction_spin_splitting_meV": 72}, "ground_state": {"method": "r²SCAN+rVV10", "program": "dft", "energy_above_hull_meV_per_atom": 45, "magnetic_order": "none"}, "notes_on_the_results": {"notes": ["Without the coupling, neither edge is a threefold level that lies clear of the other bands, so no split-off energy is given.", "Spins at the valence edge: the band's two branches lie 75 meV apart. The edge is a valley away from the k-points at which time reversal makes them meet, so it has no linear coefficient.", "Spins at the conduction edge: the band's two branches lie 72 meV apart, with their spins along [0 0 1]. The edge is a valley away from the k-points at which time reversal makes them meet, so it has no linear coefficient."]}, "run_times": {"this_property": ["r²SCAN single point, 2 runs (4 atoms): 5 s (144 k-points) and 8 s (500 k-points) on 4 vCPUs (Intel Xeon).", "r²SCAN single point with band energies, 3 runs (4 atoms, 144 k-points): from 5 s (bands at 21 k-points) to 7 s (bands at 28 k-points) on 4 vCPUs (Intel Xeon), summing to 18 s.", "r²SCAN+SOC single point with band energies (4 atoms, 144 k-points, with a search for the band edges over many further k-points): 12 s on 16 vCPUs (Intel Xeon).", "Together these used 5.3 vCPU-minutes."]}}